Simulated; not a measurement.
{"formula": "La7GeBi2N2", "space_group": "I4/mmm", "property": "electric field gradients and quadrupole couplings", "method": {"name": "r²SCAN+rVV10", "program": "dft", "known_error": "In our tests on 74 crystals, 83 quadrupole couplings of various elements lay typically 10% from the measured ones, and within 25% four times in five, though small ones can be far off."}, "notes": ["The gradients are for atoms at rest. Vzz is the tensor's principal value of largest size. A coupling is the size of eQVzz/h, for the isotope's tabulated quadrupole moment Q (Stone, IAEA, INDC(NDS)-0833, 2021, and for Bi arXiv:2503.19488). A site's number counts its element's sites in the structure's order. The gradients are calculated with harder PAW data than usual, which can change the gradients at elements other than Bi by about a tenth.", "Spin–orbit coupling is left out, which can move the gradients at and beside Bi. In our tests it moved some heavy elements' by next to nothing, and Bi's in Bi₂Se₃ by over half."], "caution": "Some of these results are doubtful; see the notes after them.", "values": {"sites": {"La1": {"Vzz_1e21_V_per_m2": -17.7, "asymmetry": 0.0, "isotope": "139La", "quadrupole_coupling_size_MHz": 88.4, "highest_NQR_line_MHz": 18.9}, "La2": {"Vzz_1e21_V_per_m2": -18.3, "asymmetry": 0.0, "isotope": "139La", "quadrupole_coupling_size_MHz": 90.9, "highest_NQR_line_MHz": 19.5}, "La3": {"Vzz_1e21_V_per_m2": -26.8, "asymmetry": 0.1, "isotope": "139La", "quadrupole_coupling_size_MHz": 133, "highest_NQR_line_MHz": 28.5}, "Ge": {"Vzz_1e21_V_per_m2": -0.73, "asymmetry": 0.0, "isotope": "73Ge", "quadrupole_coupling_size_MHz": 3.44, "highest_NQR_line_MHz": 0.573}, "Bi": {"Vzz_1e21_V_per_m2": -10.8, "asymmetry": 0.0, "Vzz_axis": "along c (towards a neighbouring La)", "isotope": "209Bi", "quadrupole_coupling_size_MHz": 111, "highest_NQR_line_MHz": 18.4}, "N": {"Vzz_1e21_V_per_m2": 0.13, "asymmetry": 0.0, "isotope": "14N", "quadrupole_coupling_size_MHz": 0.066, "highest_NQR_line_MHz": 0.049}}}, "structure": {"cell": {"a": 4.997, "c": 26.713}, "sites": [["La", "2a", 0, 0, 0], ["La", "4e", 0, 0, 0.1907], ["La", "8g", 0, 0.5, 0.0867], ["Ge", "2b", 0, 0, 0.5], ["Bi", "4e", 0, 0, 0.3189], ["N", "4e", 0, 0, 0.1001]], "relaxed_in": "r²SCAN+rVV10", "starting_structure": "a calculated one from the Alexandria database"}, "ground_state": {"method": "r²SCAN+rVV10", "program": "dft", "energy_above_hull_meV_per_atom": 30, "magnetic_order": "none"}, "notes_on_the_results": {"notes": ["By Löwdin's projections, Bi's p orbital along the axis of Vzz holds 1.32 electrons, and the two across it 1.29 each on average. These counts move charge from anions to cations, so they compare only between sites with like neighbours, and to about 0.03 electron. In our tests an imbalance of under 0.2 electron followed the gradient poorly.", "At La1, La2, La3, Ge and N, a coarser mesh of k-points may change the gradient by up to a quarter, or by 0.04 × 10²¹ V/m² where it is small."]}, "run_times": {"this_property": ["r²SCAN+rVV10 single point with electric field gradients (12 atoms, 675 k-points, 800 eV cutoff): 53 s on 16 vCPUs (AMD EPYC).", "r²SCAN+rVV10 single point with electric field gradients (12 atoms, 256 k-points, 800 eV cutoff): 1.8 min on 4 vCPUs (AMD EPYC).", "r²SCAN+rVV10 single point (12 atoms, 256 k-points): 45 s on 4 vCPUs (AMD EPYC).", "Together these used 24 vCPU-minutes."]}}